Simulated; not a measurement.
{"formula": "C36H42O2", "space_group": "P-1", "property": "relaxed structure and formation energy", "method": {"name": "r²SCAN+rVV10", "program": "dft", "known_error": "On molecular and organic crystals with hydrogen in our tests, none with a Hubbard U, it put 14 formation energies 0.1 eV per atom below their measured enthalpies, and made volumes 5% too small, on average. Its competing phases and elements may have used any of our builds. Put on one zero, their energies agreed within 0.13 meV per atom in nine of ten, but about one magnetic run in fifty ended in another state."}, "notes": ["A learned potential took the relaxation's first steps, and DFT finished it. No distortion of lower symmetry was looked for, except any that an order of spins or orbitals brings, so the crystal may be unstable against one.", "The hull is built from a list of measured and predicted phases of these elements, in the same method. Most of those were relaxed by a learned potential and then loosely by DFT, which in a few left the potential's cell as it was.", "The formation energy leaves out zero-point energy, which matters with so much hydrogen.", "The cohesive energy is relative to free atoms, and not to free molecules.", "An organic compound can lie far above the hull and still keep, since its bonds change only over high barriers.", "The groups are judged by their atoms' distances, and leave out bonds to metals.", "A label such as C1 counts that element's sites, in the structure's order.", "The formation energy is relative to graphite, H₂ molecules and O₂ molecules.", "Our list of phases has no other structure of this formula, so none was compared.", "In a crystal of molecules, the gap in r²SCAN+rVV10 was typically 35 to 45% narrower than by G₀W₀ in our tests."], "structure": {"cell": {"a": 7.365, "b": 9.152, "c": 9.672, "alpha": 87.66, "beta": 76.86, "gamma": 88.59}, "sites": [["C", "2i", 0.0029, 0.3371, 0.1195], ["C", "2i", 0.0321, 0.1038, 0.2404], ["C", "2i", 0.0334, 0.4264, 0.9945], ["C", "2i", 0.0577, 0.8353, 0.6342], ["C", "2i", 0.0662, 0.1893, 0.1129], ["C", "2i", 0.0901, 0.6042, 0.7501], ["C", "2i", 0.1208, 0.688, 0.6246], ["C", "2i", 0.1245, 0.3732, 0.8657], ["C", "2i", 0.1599, 0.1384, 0.9783], ["C", "2i", 0.1891, 0.2274, 0.8572], ["C", "2i", 0.2189, 0.6239, 0.4858], ["C", "2i", 0.2234, 0.7235, 0.355], ["C", "2i", 0.3252, 0.6553, 0.2174], ["C", "2i", 0.3437, 0.7601, 0.0887], ["C", "2i", 0.3931, 0.1808, 0.4454], ["C", "2i", 0.4223, 0.2787, 0.3119], ["C", "2i", 0.4471, 0.6923, 0.9516], ["C", "2i", 0.4737, 0.7956, 0.8216], ["H", "2i", 0.0781, -0.0097, 0.2387], ["H", "2i", 0.0811, 0.9029, 0.5375], ["H", "2i", 0.0801, 0.7529, 0.3482], ["H", "2i", 0.1541, 0.52, 0.4734], ["H", "2i", 0.2099, 0.0261, 0.9711], ["H", "2i", 0.2045, 0.7968, 0.0781], ["H", "2i", 0.2618, 0.1859, 0.7559], ["H", "2i", 0.2532, 0.5566, 0.1999], ["H", "2i", 0.2921, 0.8261, 0.3655], ["H", "2i", 0.2868, 0.3187, 0.2961], ["H", "2i", 0.3167, 0.2395, 0.5374], ["H", "2i", 0.3125, 0.0847, 0.435], ["H", "2i", 0.3625, 0.5934, 0.4912], ["H", "2i", 0.3378, 0.8365, 0.8066], ["H", "2i", 0.3724, 0.5954, 0.9329], ["H", "2i", 0.4172, 0.8582, 0.1065], ["H", "2i", 0.416, 0.3481, 0.0358], ["H", "2i", 0.4647, 0.6183, 0.2274], ["H", "2i", 0.4485, 0.1083, 0.1614], ["H", "2i", 0.474, 0.858, 0.5335], ["H", "2i", 0.4991, 0.376, 0.326], ["O", "2i", 0.1542, 0.4605, 0.7433]], "relaxed_in": "r²SCAN+rVV10", "before_relaxation": {"source": "a measured one from the Crystallography Open Database", "space_group": "P-1", "cell": {"a": 7.575, "b": 9.355, "c": 9.752, "alpha": 87.31, "beta": 76.4, "gamma": 88.41}, "sites": [["C", "2i", 0.0026, 0.3382, 0.1175], ["C", "2i", 0.0281, 0.1078, 0.2363], ["C", "2i", 0.0325, 0.4278, 0.9936], ["C", "2i", 0.0585, 0.8342, 0.6381], ["C", "2i", 0.063, 0.1932, 0.1094], ["C", "2i", 0.0884, 0.606, 0.7513], ["C", "2i", 0.1194, 0.6894, 0.6276], ["C", "2i", 0.1206, 0.3772, 0.8654], ["C", "2i", 0.1543, 0.1449, 0.9742], ["C", "2i", 0.1833, 0.2334, 0.8544], ["C", "2i", 0.2157, 0.6273, 0.4883], ["C", "2i", 0.2242, 0.7254, 0.3578], ["C", "2i", 0.3242, 0.6581, 0.2211], ["C", "2i", 0.345, 0.7604, 0.0919], ["C", "2i", 0.3934, 0.1766, 0.4394], ["C", "2i", 0.4223, 0.2754, 0.3076], ["C", "2i", 0.4472, 0.6936, 0.9552], ["C", "2i", 0.4744, 0.7951, 0.8256], ["H", "2i", 0.0648, 0.0098, 0.2346], ["H", "2i", 0.0784, 0.8938, 0.5545], ["H", "2i", 0.0989, 0.7513, 0.351], ["H", "2i", 0.1537, 0.5385, 0.4765], ["H", "2i", 0.1966, 0.0484, 0.9665], ["H", "2i", 0.2228, 0.7922, 0.0817], ["H", "2i", 0.2446, 0.1983, 0.7656], ["H", "2i", 0.2572, 0.573, 0.2062], ["H", "2i", 0.2858, 0.8146, 0.3689], ["H", "2i", 0.3024, 0.3093, 0.294], ["H", "2i", 0.3166, 0.2253, 0.5194], ["H", "2i", 0.3341, 0.0892, 0.4233], ["H", "2i", 0.3414, 0.6003, 0.4933], ["H", "2i", 0.3542, 0.8291, 0.8125], ["H", "2i", 0.3795, 0.6096, 0.9388], ["H", "2i", 0.4106, 0.846, 0.1073], ["H", "2i", 0.4323, 0.341, 0.033], ["H", "2i", 0.4463, 0.6253, 0.2307], ["H", "2i", 0.4581, 0.1205, 0.1586], ["H", "2i", 0.4889, 0.8484, 0.5397], ["H", "2i", 0.4898, 0.3601, 0.3225], ["O", "2i", 0.1506, 0.4641, 0.7425]]}}, "values": {"formation_energy_eV_per_atom": -0.134, "energy_above_hull_meV_per_atom": 99, "cohesive_energy_eV_per_atom": 4.9, "band_gap_eV": 2.02, "gap_is_direct": false, "least_direct_gap_eV": 2.07, "density_g_per_cm3": 1.33, "volume_Å3_per_atom": 7.93, "magnetic_order": "none", "covalent_groups_of_non_metals_per_formula_unit": {"C36H42O2": 1}, "dimensions_of_bonding": 0, "is_polar": false, "nearest_neighbours_Å": {"C–H": 1.08, "C–C": 1.38, "C–O": 1.38}, "neighbours": {"C1, C3 and C5": "3 C at 1.38 to 1.42 Å", "C2, C4, C9 and C10": "1 H at 1.08 Å and 2 C at 1.38 to 1.42 Å (C–C–C 120 to 123°)", "C6 and C8": "2 C at 1.38 to 1.41 Å and 1 O at 1.38 to 1.39 Å", "C7": "3 C (1 at 1.39, 1 at 1.41 and 1 at 1.51 Å)", "C11, C12, C13, C14, C16, C17 and C18": "2 H at 1.10 Å (105 to 107° apart) and 2 C at 1.51 to 1.52 Å (C–C–C 112 to 115°)", "C15": "3 H at 1.09 Å and 1 C at 1.52 Å", "H1, H2, H3, H4, H5, H6, H7, H8, H9, H10, H11, H12, H13, H14, H15, H16, H17, H18, H19, H20 and H21": "1 C at 1.08 to 1.10 Å", "O": "2 C at 1.38 and 1.39 Å (119° apart)"}, "lowest_mixture_of_other_formulas": [{"formula": "CH4", "space_group": "I-43m", "share_of_atoms": 0.594, "formation_energy_eV_per_atom": -0.258, "structure_is_from": "the Materials Project"}, {"formula": "C", "share_of_atoms": 0.331}, {"formula": "H2O", "space_group": "R-3", "share_of_atoms": 0.075, "formation_energy_eV_per_atom": -1.067, "structure_is_from": "the Materials Project"}], "energy_above_that_mixture_meV_per_atom": 99}, "measured": ["Measured at 140 K: a = 7.575 Å, b = 9.355 Å, c = 9.752 Å, α = 87.31°, β = 76.40° and γ = 88.41° (Lv et al., Organic Letters, 2013; COD 1512036). The relaxed volume is 5.5% smaller. In the measured cell, the relaxed fractional coordinates put every atom but H within 0.09 Å of its measured place, and every H within 0.24 Å. A measured place of H is often rough, above all where it was found with X-rays, which hardly see H and put it too near the atom that it is bonded to."], "notes_on_the_results": {"notes": ["Its volume ends 5% smaller than in the measured structure from which it began. The calculation leaves out thermal and zero-point expansion.", "The strongest bonds, judged by their lengths, form separate C₃₆H₄₂O₂ groups, and the shortest contact between those is H–H at 2.10 Å. Between atoms other than H it is C–C at 3.45 Å.", "No moments survive from a start with parallel spins.", "The band gap is indirect, from the zone-boundary point k = (0.5, 0, 0) to the zone-boundary point k = (0, 0.5, 0). The least direct gap lies at the zone-boundary point k = (0.5, 0.5, 0). Here k is in the reciprocal axes of the conventional cell."]}, "run_times": {"relaxation_and_ground_state": ["The learned potential PET-MAD, first guess at the structure, which DFT may not use (80 atoms): 54 s on 4 vCPUs (Intel Xeon).", "r²SCAN+rVV10 single point (80 atoms, 18 k-points, spin-polarised): 27 s on 16 vCPUs (Intel Xeon).", "r²SCAN+rVV10 relaxation, 3 runs (80 atoms): from 21 s (20 k-points, 2 steps) to 47 s (18 k-points, 11 steps) on 16 vCPUs (Intel Xeon), summing to 94 s.", "r²SCAN+rVV10 single point with band energies, 2 runs (80 atoms, 20 k-points): 14 s (bands at 37 k-points) and 39 s (bands at 81 k-points) on 16 vCPUs.", "Together these used 50 vCPU-minutes."]}}